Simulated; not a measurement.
{"formula": "Ru2HfSi", "space_group": "Fm-3m", "property": "vacancy", "of": {"defect": "Ru vacancy", "charge": 0}, "method": {"name": "r²SCAN supercell, relaxed in a fixed cell", "program": "dft", "known_error": "In 25 pure metals the vacancy's energy was 0.3 eV from the measured one on average and up to 1.1 eV off, and five vacancies other than O's in compounds with a gap were 0.2 to 1.1 eV too low; no alloy or metallic compound was checked, and of magnetic compounds only two oxides, whose O vacancies were 0.3 and 0.9 eV too high."}, "notes": ["It is in a supercell of 64 atoms that repeats every 10.6 Å.", "In the compound the chemical potential of Ru is at most its element's, and wherever it is lower, the vacancy costs less by as much.", "This functional tends to spread holes that may really be localised, with a distortion and a deep level, and no starting structure was made to localise a single one.", "Only the neutral defect was calculated, though in a crystal with a gap a charged one may cost less.", "The values leave out spin–orbit coupling.", "The remaining notes are on the crystal's structure and ground state.", "In an intermetallic compound, boride, carbide or silicide of a transition metal, the gap in r²SCAN can be too wide as well as too narrow."], "caution": "Some of these results are doubtful; see the notes after them.", "structure": {"cell": {"a": 6.146}, "sites": [["Ru", "8c", 0.25, 0.25, 0.25], ["Hf", "4a", 0, 0, 0], ["Si", "4b", 0.5, 0.5, 0.5]], "relaxed_in": "r²SCAN", "starting_structure": "a calculated one from the Open Quantum Materials Database"}, "values": {"formation_energy_with_its_atom_put_in_its_element_eV": 0.87, "the_same_with_no_atom_moved_eV": 1.73, "element_as": "hcp Ru (space group P6_3/mmc)", "change_of_net_moment_muB": 0.0}, "ground_state": {"method": "r²SCAN", "program": "dft", "energy_above_hull_meV_per_atom": 0, "magnetic_order": "none"}, "notes_on_the_results": {"notes": ["Relaxing moves the nearest atoms: 4 Hf by 0.22 Å inwards; 4 Si by 0.07 Å outwards; 6 Ru by 0.04 Å outwards.", "The crystal's gap in r²SCAN is 0.33 eV, and the vacancy leaves 2.0 holes in the valence band or near it. Electrons or holes crowd the band of so small a cell, and an estimate of that, 0.88 eV, has been taken off the energy. Even so, the vacancy's energy can lie 0.5 eV from a lone one's.", "A learned potential (PET-OMat) gave DFT its first guess, and found no other low minimum by pushing the atoms around this vacancy."]}, "run_times": {"this_property": ["The learned potential PET-OMat, relaxations of a supercell with a vacancy (63 atoms, 1 defect position): 26 s on 16 vCPUs (AMD EPYC).", "r²SCAN relaxation in a fixed cell, 2 runs (3×3×3 k-mesh, 4 steps): 27 s (64 atoms) and 31 s (63 atoms) on 16 vCPUs (Intel Xeon).", "r²SCAN single point, 4 runs (63 atoms): from 26 s (3×3×3 k-mesh) to 55 s (3×3×3 k-mesh, spin-polarised) on 16 vCPUs (Intel Xeon), summing to 2.8 min.", "r²SCAN single point, 2 runs (4 atoms): 3 s (432 k-points) and 4 s (1,024 k-points) on 4 vCPUs (Intel Xeon).", "Together these used 68 vCPU-minutes.", "Its runs, timed or not, include those on the perfect crystal, but not any shared ones behind its element's energy."]}}